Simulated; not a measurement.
{"formula": "Ca2CuZn2As3", "space_group": "P6_3/mmc", "property": "band gap under pressure", "method": {"name": "r²SCAN, from cells of slightly less and more volume with the shape and atoms relaxed, at 0 K", "program": "dft", "known_error": "In our tests of r²SCAN on nine mostly stiff crystals without moments, the gap's dE/d ln V was on average 1.0 eV from the measured one and its dE/dP 7 meV per GPa, though a soft crystal's error per GPa can be many times that."}, "caution": "The crystal's structure or ground state is in some doubt; see the notes after the results.", "structure": {"cell": {"a": 4.153, "c": 21.88}, "sites": [["Ca", "4e", 0, 0, 0.1595], ["Cu", "2c", "1/3", "2/3", 0.25], ["Zn", "4f", "1/3", "2/3", 0.542], ["As", "2d", "1/3", "2/3", 0.75], ["As", "4f", "1/3", "2/3", 0.0766]], "relaxed_in": "r²SCAN", "starting_structure": "a calculated one, made by putting other elements into a structure from the Materials Project or the Crystallography Open Database and relaxing it with the learned potential PET-OMat"}, "values": {"gap_slope_with_pressure_meV_per_GPa": 27.6, "gap_slope_with_log_volume_eV": -1.83, "least_direct_gap_slope_with_log_volume_eV": -1.83, "hydrostatic_bulk_modulus_GPa": 66.4}, "ground_state": {"method": "r²SCAN", "program": "dft", "energy_above_hull_meV_per_atom": 0, "band_gap_eV": 0.37, "magnetic_order": "none"}, "notes_on_the_results": {"notes": ["With 1% less and more volume (steps of 0.01 in ln V), and the shape and atoms relaxed, the pressure changes by +0.68 and −0.65 GPa, which is a bulk modulus of 66.4 GPa. Each 1% of volume changes a by 0.27% and c by 0.46%.", "The r²SCAN gap changes by +18 meV when squeezed and by −18 meV when stretched, so dE/d ln V is −1.83 eV and dE/dP is 27.6 meV per GPa.", "The gap stays direct, so the least direct gap has nearly the same slope.", "The remaining notes are on the crystal's structure and ground state.", "In r²SCAN, a gap as narrow as this crystal's is often half the real one, or less."]}, "run_times": {"this_property": ["r²SCAN relaxation in a fixed cell, 5 runs (16 atoms, 162 k-points): from 8 s (1 step) to 22 s (4 steps) on 16 vCPUs (AMD EPYC), summing to 70 s.", "r²SCAN single point with band energies, 3 runs (16 atoms, 128 k-points, bands at 26 k-points): 32 to 35 s each on 4 vCPUs (AMD EPYC), summing to 1.7 min.", "Together these used 25 vCPU-minutes."]}}